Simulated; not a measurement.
{"formula": "Na2SbF5", "space_group": "P2_12_12_1", "property": "dielectric response", "method": {"name": "r²SCAN perturbation theory, at 0 K", "program": "dft", "known_error": "In our tests against measurements, in r²SCAN, electronic permittivities of main-group and closed-shell compounds were typically 4% too high (65 crystals), and static ones under 20 were 4% off (85, mostly measured at room temperature)."}, "notes": ["The indices and the reflectance, at normal incidence, hold well below the gap and above the vibrations, and the polarisability is by Clausius and Mossotti's relation. A single permittivity is a mean over directions, and the single index and the reflectance follow from the mean electronic permittivity. The principal indices are listed lowest first, and the birefringence is their spread.", "Tensors have x along a and y in the plane of a and b, and a Born tensor is that of the atom at its site's listed position, with a row for each direction of the field. An element's sites are numbered in the structure's order.", "The listed frequencies are harmonic, at Γ and transverse, with each degenerate set given once. Stability away from Γ wasn't calculated.", "The static permittivity is for a cell that keeps its shape, so it leaves out any part from a piezoelectric strain.", "The values leave out spin–orbit coupling.", "The remaining notes are on the crystal's structure and ground state.", "The gap of a halide in r²SCAN is typically 25 to 35% too narrow, by our tests."], "caution": "The crystal's structure or ground state is in some doubt; see the notes after the results.", "structure": {"cell": {"a": 5.414, "b": 8.092, "c": 11.098}, "sites": [["Na", "4a", 0.0027, 0.1103, 0.2385], ["Na", "4a", 0.0799, 0.6447, 0.9352], ["Sb", "4a", 0.0128, 0.0766, 0.8797], ["F", "4a", 0.1135, -0.0015, 0.7091], ["F", "4a", 0.1384, 0.5554, 0.4475], ["F", "4a", 0.1811, 0.36, 0.2058], ["F", "4a", 0.1735, 0.3627, 0.627], ["F", "4a", 0.2185, 0.1022, 0.4259]], "relaxed_in": "r²SCAN", "starting_structure": "a calculated one from the Materials Project"}, "values": {"static_permittivity": 6.32, "electronic_permittivity": 2.17, "ionic_permittivity": 4.15, "refractive_index": 1.47, "principal_refractive_indices": [1.451, 1.479, 1.49], "birefringence": 0.038, "reflectance_below_the_gap": 0.037, "electronic_polarisability_Å3_per_formula_unit": 8.15, "static_permittivity_tensor": [[5.89, 0, 0], [0, 4.72, 0], [0, 0, 8.34]], "electronic_permittivity_tensor": [[2.19, 0, 0], [0, 2.11, 0], [0, 0, 2.22]], "born_charges_e": [{"site": "Na1", "mean": 1.1, "tensor": [[1.21, 0.08, 0.03], [0.01, 1.01, -0.11], [0.07, -0.14, 1.08]]}, {"site": "Na2", "mean": 1.09, "tensor": [[1.0, -0.08, -0.01], [-0.02, 1.12, -0.08], [0.08, -0.06, 1.15]]}, {"site": "Sb", "mean": 3.26, "tensor": [[3.24, -0.35, -0.08], [-0.45, 2.88, 0.04], [0, 0.03, 3.66]]}, {"site": "F1", "mean": -1.11, "tensor": [[-0.72, 0.14, 0.3], [0.09, -0.87, -0.37], [0.21, -0.51, -1.72]]}, {"site": "F2", "mean": -1.12, "tensor": [[-0.86, 0.13, 0.54], [0.02, -0.71, 0.01], [0.55, -0.19, -1.78]]}, {"site": "F3", "mean": -1.12, "tensor": [[-1.69, -0.11, 0.51], [-0.31, -0.77, 0.18], [0.46, 0.06, -0.89]]}, {"site": "F4", "mean": -1.0, "tensor": [[-0.94, 0.38, 0.01], [0.33, -1.34, 0.05], [-0.04, 0.08, -0.73]]}, {"site": "F5", "mean": -1.1, "tensor": [[-1.24, 0.65, 0.21], [0.49, -1.32, -0.19], [0.23, -0.26, -0.75]]}], "infrared_active_frequencies_cm-1": [42, 54, 55, 72, 74, 82, 85, 92, 93, 95, 101, 105, 120, 124, 129, 137, 145, 150, 156, 161, 167, 171, 175, 182, 182, 182, 191, 194, 200, 204, 206, 208, 220, 220, 222, 223, 234, 237, 240, 250, 254, 260, 277, 281, 284, 297, 305, 313, 314, 315, 316, 328, 334, 351, 361, 374, 374, 380, 387, 387, 389, 395, 406, 426, 453, 459, 495, 507, 521], "permittivity_that_each_adds": [0.79, 0.0, 0.0, 0.02, 0.01, 0.07, 0.18, 0.03, 0.0, 0.1, 0.17, 0.0, 0.05, 0.01, 0.18, 0.01, 0.0, 0.0, 0.0, 0.0, 0.0, 0.04, 0.02, 0.05, 0.03, 0.02, 0.02, 0.04, 0.0, 0.0, 0.0, 0.06, 0.01, 0.01, 0.1, 0.11, 0.06, 0.03, 0.06, 0.01, 0.01, 0.01, 0.09, 0.16, 0.18, 0.19, 0.02, 0.2, 0.24, 0.01, 0.01, 0.03, 0.02, 0.04, 0.29, 0.02, 0.0, 0.02, 0.15, 0.02, 0.0, 0.0, 0.0, 0.0, 0.0, 0.0, 0.07, 0.0, 0.01], "other_optical_frequencies_cm-1": [25, 47, 64, 71, 102, 122, 136, 152, 168, 187, 202, 208, 211, 223, 255, 285, 295, 313, 336, 363, 377, 380, 408, 505], "highest_polar_longitudinal_frequency_cm-1": 533}, "measured": ["Measured: refractive index 1.467 (at 589 nm, middle principal value).", "Measured: refractive index 1.476 (at 589 nm, greatest principal value).", "Measured: refractive index 1.435 (at 589 nm, least principal value)."], "ground_state": {"method": "r²SCAN", "program": "dft", "energy_above_hull_meV_per_atom": 0, "magnetic_order": "none"}, "notes_on_the_results": {"notes": ["Of the 4.15 that the ions add to the mean permittivity, 0.79 comes from the vibration at 42 cm⁻¹ (kinetic energy 45% Sb, 41% F and 15% Na). The polar vibrations' mean frequency, weighted by what each adds and taken over inverse squares, is 84 cm⁻¹.", "The lowest optical vibration's kinetic energy is 51% Sb, 38% F and 11% Na, and the highest one's 85% F and 14% Sb.", "The remaining notes are on the crystal's structure and ground state.", "Learned potentials relaxed some other structures of this formula and put them higher, and DFT didn't calculate them, so one may still be lower."]}, "run_times": {"this_property": ["r²SCAN DFPT Γ-point phonons, permittivity and Born charges with their ground state (32 atoms, 24 k-points, further k-points of its own for the field's response): 2.2 min on 16 vCPUs (Intel Xeon)."]}}